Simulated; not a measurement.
{"formula": "TlAsSe2", "space_group": "P2_1/c", "property": "relaxed structure and ground state", "method": {"name": "PBE", "program": "VASP 6.6.1", "in_general": "The crystal is relaxed with density functional theory in VASP, a plane-wave PAW code, using PBE, a GGA functional, with spin. DFT starts from a learned potential's guess (PET-MAD or PET-OMat) where that lies near the starting structure, and from the starting structure too where the guess goes far. A few collinear magnetic orders are tried wherever a moment survives, and the relaxation keeps the starting symmetry unless such an order lowers it. All this is at 0 K, for perfectly ordered crystals, without zero-point energy, spin–orbit coupling, a Hubbard U or long-range dispersion forces. VASP gives the energies, forces and stresses, and our own optimiser moves the atoms and the cell, with the stress corrected for the finite cutoff.", "caveats": ["Spin–orbit coupling, which is left out, may narrow this gap. In our tests on 202 insulators with thallium, pooled over methods from PBE and r²SCAN to hybrids and G₀W₀, it took 0.15 eV off the gap in the median, and up to 1.0."]}, "structure": {"cell": {"a": 6.452, "b": 24.85, "c": 12.944, "beta": 110.51}, "sites": [["Tl", "4e", 0.0746, 0.1767, 0.2723], ["Tl", "4e", 0.1195, 0.5674, 0.6135], ["Tl", "4e", 0.156, 0.0814, 0.6258], ["Tl", "4e", 0.332, 0.1708, 1.0027], ["As", "4e", 0.2028, 0.7152, -0.0007], ["As", "4e", 0.3327, 0.6922, 0.7461], ["As", "4e", 0.4199, 0.5461, 0.3559], ["As", "4e", 0.4236, 0.05, 0.3891], ["Se", "4e", -0.0351, 0.6948, 0.7514], ["Se", "4e", 0.1496, 0.69, 0.4822], ["Se", "4e", 0.2115, 0.0558, 0.1574], ["Se", "4e", 0.2307, 0.5551, 0.1481], ["Se", "4e", 0.369, 0.0485, 0.875], ["Se", "4e", 0.3536, 0.5457, 0.8928], ["Se", "4e", 0.4612, 0.1989, 0.548], ["Se", "4e", 0.4077, 0.714, 0.2094]], "relaxed_in": "PBE", "starting_structure": "a measured one from the Crystallography Open Database", "before_relaxation": {"space_group": "P2_1/c", "cell": {"a": 6.243, "b": 23.633, "c": 12.356, "beta": 106.66}, "sites": [["Tl", "4e", 0.0498, 0.1782, 0.2779], ["Tl", "4e", 0.1452, 0.5642, 0.6038], ["Tl", "4e", 0.152, 0.0743, 0.6166], ["Tl", "4e", 0.3366, 0.1716, 0.9951], ["As", "4e", 0.2152, 0.7027, 0.0051], ["As", "4e", 0.3765, 0.6894, 0.7474], ["As", "4e", 0.4101, 0.554, 0.3598], ["As", "4e", 0.4202, 0.0562, 0.3914], ["Se", "4e", 0.0105, 0.6903, 0.7627], ["Se", "4e", 0.1473, 0.6957, 0.4812], ["Se", "4e", 0.2256, 0.065, 0.1639], ["Se", "4e", 0.2292, 0.5674, 0.1479], ["Se", "4e", 0.3398, 0.0442, 0.8714], ["Se", "4e", 0.345, 0.5416, 0.885], ["Se", "4e", 0.4364, 0.1938, 0.5487], ["Se", "4e", 0.4432, 0.7148, 0.2196]]}}, "values": {"volume_Å3_per_atom": 30.37, "density_g_per_cm3": 5.98, "formation_energy_eV_per_atom": -0.249, "band_gap_eV": 1.2, "least_direct_gap_eV": 1.2, "magnetic_order": "none"}, "measured": ["Measured at an unlisted temperature: a = 6.243 Å, b = 23.633 Å, c = 12.356 Å and β = 106.66° (Wacker and Kutoglu, Zeitschrift für Kristallographie - New Crystal Structures, 2003; COD 8100311). The relaxed volume is 11.3% larger. In the measured cell, the relaxed fractional coordinates put the farthest atom 0.31 Å from its measured place."], "notes_on_the_results": {"notes": ["Relaxed TlAsSe₂: space group P2_1/c, 64 atoms in the primitive cell, 30.37 Å³ per atom, 5.98 g/cm³", "Neighbours: Tl1 and Tl3 have 6 Se at 3.12 to 3.61 Å [1 more Se at 3.85 to 3.94 Å]. Tl2 has 6 Se at 3.13 to 3.53 Å and 1 Tl at 3.78 Å [1 more Se at 3.93 Å]. Tl4 has 7 Se at 3.22 to 3.73 Å and 1 Tl at 3.78 Å. As1, As2 and As3 have 3 Se at 2.38 to 2.57 Å [AsSe₃ trigonal pyramid]. As4 has 4 Se at 2.42 to 2.83 Å. Se1 has 1 As at 2.40 Å and 3 Tl (1 at 3.21, 1 at 3.23 and 1 at 3.46 Å). Se2 and Se5 have 1 As at 2.38 to 2.40 Å and 4 Tl at 3.12 to 3.53 Å. Se3 has 2 As at 2.46 and 2.83 Å (87° apart) and 4 Tl at 3.13 to 3.73 Å. Se4 and Se7 have 2 As at 2.44 to 2.54 Å (94 to 95° apart) and 2 Tl at 3.34 to 3.61 Å. Se6 and Se8 have 2 As at 2.42 to 2.69 Å (91 to 97° apart) and 3 Tl at 3.33 to 3.67 Å. The shortest Tl–As distance is 3.58 Å.", "DFT ends in this structure both from the starting structure and from a learned potential's guess.", "Formation energy: −0.249 eV per atom, from hcp Tl (space group P6_3/mmc), grey As (space group R-3m) and trigonal Se (space group P3_121).", "Magnetism: no moments survive from a start with parallel spins.", "Band gap (PBE): 1.20 eV, direct, at the zone-boundary point k = (0.5, 0.5, 0). The valence bands are as high at a point near k = (0.51, 0, −0.16), to within 0.01 eV. Spin–orbit coupling, which is left out, may narrow this gap. In our tests on 202 insulators with thallium, pooled over methods from PBE and r²SCAN to hybrids and G₀W₀, it took 0.15 eV off the gap in the median, and up to 1.0. Here k is in the reciprocal axes of the conventional cell."]}, "run_times": {"this_calculation": ["The learned potential PET-MAD, first guess at the structure, which DFT may not use (64 atoms): 17 s on 4 vCPUs (Intel Xeon).", "VASP, PBE single point, 2 runs (64 atoms, 6 k-points, spin-polarised, light settings): 17 to 20 min each on 32 vCPUs (Intel Xeon).", "The learned potential PET-OMat, finite-difference Hessian to precondition DFT's relaxation, 5 runs (64 atoms): 22 to 30 s each on 4 vCPUs (AMD EPYC), summing to 2.1 min.", "VASP, PBE relaxation, 5 runs (64 atoms): from 38 min (4 k-points, 3 steps) to 90 min (6 k-points, 10 steps) on 32 vCPUs, summing to 5.4 h.", "VASP, PBE single point with band energies (64 atoms, 8 k-points, bands at 104 k-points): 4.0 h on 32 vCPUs (Intel Xeon).", "Together these used 322 vCPU-hours."]}}